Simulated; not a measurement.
{"formula": "Rb2Cu2TiS4", "space_group": "P4_2/mcm", "property": "a U for most anions' p and metals' d shells, and the gap", "method": {"name": "ACBN0, starting from the crystal as relaxed in r²SCAN", "program": "Octopus 16.4; Quantum ESPRESSO 7.5", "run_in": "PBEsol+U by ACBN0", "as_run": ["Octopus calculated a U, less its J, for each shell below, from its own orbitals and occupations by ACBN0, self-consistently in PBEsol, without spin or spin–orbit coupling and with no atom moved."], "by_quantity": ["band gap: PBEsol with ACBN0's U's"], "in_general": "ACBN0 gives most anions' p shells and most metals' filled or filling d shells a U, from their Hartree–Fock energy, self-consistently in PBEsol without spin–orbit coupling. Its orbitals aren't orthogonalised, which can change gaps by 1 eV. A magnet starts from its ground state's order, and its orbitals' states aren't searched. On 67 crystals, four magnetic, our tests missed measured gaps by 0.5 eV on average, and by up to 2.4. Octopus calculates the U's and the bands, and Quantum ESPRESSO checks the gap with the same U's. Our own scripts read the gaps from them."}, "notes": ["Octopus calculated a U, less its J, for each shell below, from its own orbitals and occupations by ACBN0, self-consistently in PBEsol, without spin or spin–orbit coupling and with no atom moved.", "Hubbard U: Cu 3d 4.93, Ti 3d 0.24 and S 3p 1.86 eV. No other shell gets one. A state counts towards a U by its share on that shell, so the U is smaller, often by half, where the shell's band mixes with another.", "The band edges were sought on the k-mesh, and at the ground state's own edges and nearest valleys."], "structure": {"cell": {"a": 5.591, "c": 13.294}, "sites": [["Rb", "4i", 0.2611, 0.2611, 0], ["Cu", "4e", 0, 0.5, 0.25], ["Ti", "2b", 0, 0, 0.25], ["S", "8o", 0.2387, 0.2387, 0.3454]], "relaxed_in": "r²SCAN", "starting_structure": "a measured one from the Crystallography Open Database"}, "values": {"band_gap_by_ACBN0_in_eV": 2.06, "mean_U_of_the_most_electronegative_anion's_p_shell_by_ACBN0_in_eV": 1.9}, "notes_on_the_results": {"notes": ["Band gap: those U's give 2.06 eV (Quantum ESPRESSO, which checks it, gives 2.09 eV). It is indirect, and the least direct one is 2.18 eV. In plain PBEsol, on the same structure, the gap is 1.60 eV."]}, "run_times": {"this_calculation": ["Octopus, PBEsol ACBN0 self-consistent DFT+U ground state with a second run without U (18 atoms, 32 k-points, 34×34×78 real-space grid): 99 min on 32 vCPUs (Intel Xeon)."]}}